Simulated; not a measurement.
{"formula": "Sb4SiTe7", "space_group": "P-3m1", "property": "vacancy", "of": {"defect": "Sb vacancy", "charge": 0}, "method": {"name": "r²SCAN+rVV10 supercell, relaxed in a fixed cell", "program": "dft", "known_error": "In 25 pure metals the vacancy's energy was 0.3 eV from the measured one on average and up to 1.1 eV off, and five vacancies other than O's in compounds with a gap were 0.2 to 1.1 eV too low; no alloy or metallic compound was checked, and of magnetic compounds only two oxides, whose O vacancies were 0.3 and 0.9 eV too high."}, "notes": ["Only the neutral defect was calculated, though in a crystal with a gap a charged one may cost less.", "An element's sites are numbered in the order in which the structure lists them.", "The values leave out spin–orbit coupling.", "The remaining notes are on the crystal's structure and ground state.", "Without spin–orbit coupling, a narrow gap in r²SCAN+rVV10 of a compound of Sb, Te, Hg or Tl can be too wide as well as too narrow.", "With spin–orbit coupling a gap in r²SCAN+rVV10 is usually too narrow, so it needn't be nearer the real one than the gap without."], "values": {"formation_energy_with_its_atom_put_in_its_element_eV": null, "element_as": null, "change_of_net_moment_muB": null}, "structure": {"cell": {"a": 4.247, "c": 24.018}, "sites": [["Sb", "2d", "1/3", "2/3", 0.1505], ["Sb", "2d", "1/3", "2/3", 0.417], ["Si", "1a", 0, 0, 0], ["Te", "1b", 0, 0, 0.5], ["Te", "2c", 0, 0, 0.222], ["Te", "2d", "1/3", "2/3", 0.6544], ["Te", "2d", "1/3", "2/3", 0.9339]], "relaxed_in": "r²SCAN+rVV10", "starting_structure": "a calculated one from the Alexandria database"}, "ground_state": {"method": "r²SCAN+rVV10", "program": "dft", "energy_above_hull_meV_per_atom": 62, "magnetic_order": "none"}, "notes_on_the_results": {"notes": ["Its energy isn't settled. The electrons or holes that it frees crowd the bands of so small a supercell, which can make its energy far too high. In a supercell of 84 atoms that repeats every 11.2 Å, the calculation gave 0.03 eV for the vacancy on Sb1, against rhombohedral Sb (space group R-3m). That is after 0.77 eV was taken off, by an estimate, for electrons or holes that crowd the bands. A lone vacancy's energy in this crystal may be very different, so nothing here counts as a value. A learned potential (PET-OMat) gave DFT its first guess. Ten further starting structures for DFT had a new bond between two of the vacancy's anions, or one anion moved into the empty site. Those gave no clearly lower form."]}, "run_times": {"this_property": ["The learned potential PET-OMat, relaxations of a supercell with a vacancy (83 atoms, 2 defect positions): 71 s on 16 vCPUs (AMD EPYC).", "r²SCAN+rVV10 relaxation in a fixed cell, 15 runs (4 k-points): from 41 s (84 atoms, 6 steps) to 5.6 min (83 atoms, 18 steps) on 16 vCPUs, summing to 39 min.", "r²SCAN+rVV10 single point, 27 runs (83 atoms): from 38 s (4 k-points, spin-polarised) to 4.2 min (24 k-points) on 16 vCPUs, summing to 49 min.", "r²SCAN+rVV10 single point, 2 runs (12 atoms): 21 s (28 k-points) and 77 s (168 k-points) on 4 vCPUs.", "Together these used 24 vCPU-hours.", "Its runs, timed or not, include those on the perfect crystal, but not any shared ones behind its element's energy."]}}